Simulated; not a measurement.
{"formula": "Hf3Fe2", "space_group": "P4/mmm", "property": "magnetocrystalline anisotropy and orbital moments", "method": {"name": "r²SCAN with spin–orbit coupling, in the projected form, by second variation, summed by tetrahedra", "program": "dft", "known_error": "On 20 ferromagnetic metals in our tests, given their measured structures and orders, it had the measured easy direction for 16 and the anisotropy constant within a factor of two for 10, but another order can reverse its sign. r²SCAN has no unique form for spins that can tilt. On 60 random magnets with small cells, in the DFT code but with smearing, older PAW data and coarser k-meshes, the spin–orbit part in its multicollinear form, which we trust less, differed from the projected form's by a median of 21%, and had the other sign for 6. In the projected form, second variation came within 10% of self-consistent runs for 56 of the 58 of those that had both."}, "notes": ["The anisotropy is for 0 K, and includes the dipolar energy. We haven't tested the orbital moments against measurements.", "The remaining notes are on the crystal's structure and ground state.", "r²SCAN puts the magnetic metals Cr, Fe and Co too low in energy beside many of their compounds, so one that has been made can seem unstable, most of all where that element is among its competing phases.", "r²SCAN can give a metal moments that are too large, or that the real one lacks, and can choose the wrong order."], "caution": "Some of these results are doubtful; see the notes after them.", "values": {"anisotropy_constant_MJ_per_m3": -0.31, "anisotropy_energy_meV_per_magnetic_atom": -0.083, "easy_plane_at_right_angles_to": "c", "direction_is_clear_of_the_k_point_error": true, "orbital_moments_μB": {"spins along c": {"Hf2": -0.004, "Hf4": -0.029, "Fe1": 0.014, "Fe2": 0.018}, "spins along a": {"Hf2": -0.003, "Hf4": -0.023, "Fe1": 0.006, "Fe2": 0.021}}}, "structure": {"cell": {"a": 3.174, "c": 16.711}, "sites": [["Hf", "1a", 0, 0, 0], ["Hf", "1d", 0.5, 0.5, 0.5], ["Hf", "2g", 0, 0, 0.1853], ["Hf", "2g", 0, 0, 0.37], ["Fe", "2h", 0.5, 0.5, 0.093], ["Fe", "2h", 0.5, 0.5, 0.2795]], "relaxed_in": "r²SCAN", "starting_structure": "a calculated one from the Alexandria database"}, "ground_state": {"method": "r²SCAN", "program": "dft", "energy_above_hull_meV_per_atom": 76, "magnetic_order": "antiferromagnetic"}, "notes_on_the_results": {"notes": ["In the calculated order, spins are opposed in all of the Fe1–Fe1 pairs at 3.11 Å and in all of the Fe1–Fe2 pairs at 3.12 Å. An element's sites are numbered as they come in the structure. The real crystal's pattern can be another.", "Spin–orbit coupling is added to the collinear state by second variation. In r²SCAN the spin moments within atomic spheres are Hf2 ±0.03, Hf4 ±0.17, Fe1 ±1.18, Fe2 ±1.29 μB.", "The spins lie in the plane at right angles to c. Along c they cost 0.083 meV per magnetic atom more, so K = −0.315 MJ/m³, to within about 0.129 from the k-points and how they are summed.", "In meV per magnetic atom, the energy along a less that along c is made of −0.090 from spin–orbit coupling in second variation with smearing, +0.017 from removing the smearing and −0.010 from the dipolar fields between the atoms (without a sample's shape). Half the change in each element's spin–orbit energy is Hf −0.244, Fe +0.123. That splits what two elements cause together equally between them, and would add up to the first part if second order were exact.", "Orbital moments are means over a site's atoms, projected on orthogonalised (Löwdin) atomic orbitals, in second variation, and positive where parallel to the atom's spin.", "The elements' parts nearly cancel, so second variation may be far off a self-consistent result.", "The dipolar part is summed over the spin density of the run without spin–orbit coupling. It leaves out each atom's field on itself, taking an atom to be all the points that lie nearest to it. With touching spheres as the atoms, it would be −0.009 meV per magnetic atom, in place of −0.010.", "In its projected form, r²SCAN sees the spin density only along the direction that is being tested, so a tilt of the spins away from that direction has no exchange field.", "The finest k-mesh has 1,296 points. The directions' energies are summed on it by tetrahedra, which have no smearing but converge more slowly with the k-mesh. The density, the spin and orbital moments and the elements' shares have a Gaussian smearing of 0.1 eV. The PAW data and the cutoff, of 561 eV, are the defaults of the DFT code."]}, "run_times": {"this_property": ["r²SCAN single point (20 atoms, 162 k-points, spin-polarised): 64 s on 16 vCPUs (Intel Xeon).", "NumPy and SciPy, dipolar sum over the spin density: 8 s on 16 vCPUs (Intel Xeon).", "r²SCAN single point with force-theorem magnetic anisotropy, continued from the converged state, 2 runs (20 atoms, 162 k-points, spin-polarised): 2.0 min and 5.5 min (1,296-point k-mesh for the non-self-consistent bands) on 16 vCPUs (Intel Xeon).", "Together these used 2.3 vCPU-hours."]}}